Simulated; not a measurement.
{"series": "recombinative desorption, as the cover of the other sites changes (reaction: I* + H* → HI(g); crystal: Ge; face: (001)-2×1; at the two atoms of one dimer (Ge–I and Ge–H))", "what_changes": "the cover of the other sites", "about": "These values are gathered from the members' own records, and the series may have further members that aren't given here. A pair of members is compared in the methods that have both. The methods disagree on it if two put it in opposite orders, each by more than any stated margin, and it's otherwise too close to tell if one is within that margin. Signs are counted likewise. A percentage is null where the mean size is within the margin. Agreement between methods doesn't show that they're right.", "quantities": [{"quantity": "the largest rise on the whole way from the reactants to the products, any desorption included, in eV", "methods_and_checks": [{"for": ["Cl", "H"], "about": "Plane-wave PAW DFT on slabs in the DFT code, with no zero-point terms. A learned potential proposed the structures, r²SCAN+rVV10 converged them, and any other method is a single point on those. This sort of step missed our check against measurements. Against 6 measured barriers to the desorption of H₂ from Si, Ge and diamond, and of HCl and HBr from Ge, with zero-point terms added and the lowest of our mechanisms for each, r²SCAN+rVV10 was off by 0.33 eV on average (15% of their mean size), and too high in 4. On the same structures the error was 0.34 eV (15%) in HSE06-D3(BJ), 0.43 eV (19%) in rev-vdW-DF2, 0.49 eV (21%) in RPBE. Of 8 differences over 0.3 eV between those cases, r²SCAN+rVV10 had the right sign in 8, and was off by 0.63 eV (39%) on average. Most of the references rest on desorption peaks with an assumed prefactor, and are uncertain by about 15%. The largest misses, on diamond, are each for one mechanism. RPBE has no dispersion term, so can put a state that dispersion binds, as it does a large adsorbed molecule, far too high. The methods' agreement is therefore also counted without it. A value “on a cluster” is a hybrid's on the slab, corrected to the named method on a cluster that is cut from it, and so isn't independent of that hybrid's."}, {"for": ["none"], "about": "Plane-wave PAW DFT on slabs in the DFT code, with no zero-point terms. A learned potential proposed the structures, r²SCAN+rVV10 converged them, and any other method is a single point on those. This sort of step missed our check against measurements. Against 6 measured barriers to the desorption of H₂ from Si, Ge and diamond, and of HCl and HBr from Ge, with zero-point terms added and the lowest of our mechanisms for each, r²SCAN+rVV10 was off by 0.33 eV on average (15% of their mean size), and too high in 4. On the same structures the error was 0.34 eV (15%) in HSE06-D3(BJ), 0.43 eV (19%) in rev-vdW-DF2, 0.49 eV (21%) in RPBE. Of 8 differences over 0.3 eV between those cases, r²SCAN+rVV10 had the right sign in 8, and was off by 0.63 eV (39%) on average. Most of the references rest on desorption peaks with an assumed prefactor, and are uncertain by about 15%. The largest misses, on diamond, are each for one mechanism. RPBE has no dispersion term, so can put a state that dispersion binds, as it does a large adsorbed molecule, far too high. The methods' agreement is therefore also counted without it."}], "members": [{"member": "Cl", "note": "Its own record lists a doubt.", "r²SCAN+rVV10": 2.29, "HSE06-D3(BJ)": 2.36, "rev-vdW-DF2": 1.83, "RPBE": 1.36, "ωB97M-V on a cluster": 2.35}, {"member": "H", "note": "No saddle was found.", "r²SCAN+rVV10": 2.43, "HSE06-D3(BJ)": 2.51, "rev-vdW-DF2": 2.02, "RPBE": 1.67, "ωB97M-V on a cluster": 2.51}, {"member": "none", "note": "No saddle was found. Its own record lists a doubt.", "r²SCAN+rVV10": 2.24, "HSE06-D3(BJ)": 2.28, "rev-vdW-DF2": 1.86, "RPBE": 1.51}], "agreement": {"margin": 0.03, "all methods but RPBE and ωB97M-V on a cluster": {"on_each_member's_sign": {"agree": 3, "disagree": 0}, "on_each_pair's_order": {"agree": 2, "disagree": 0, "too_close_to_tell": 1}}, "all methods": {"on_each_member's_sign": {"agree": 3, "disagree": 0}, "on_each_pair's_order": {"agree": 2, "disagree": 1}}, "HSE06-D3(BJ) against r²SCAN+rVV10": {"on_each_member's_sign": {"agree": 3, "disagree": 0}, "on_each_pair's_order": {"agree": 3, "disagree": 0}, "mean_difference": 0.0633, "mean_absolute_difference_as_percent_of_the_mean_size": 2.7, "mean_absolute_difference_in_changes_between_members_as_percent_of_their_mean_size": 21.1}, "rev-vdW-DF2 against r²SCAN+rVV10": {"on_each_member's_sign": {"agree": 3, "disagree": 0}, "on_each_pair's_order": {"agree": 2, "disagree": 0, "too_close_to_tell": 1}, "mean_difference": -0.417, "mean_absolute_difference_as_percent_of_the_mean_size": 18.0, "mean_absolute_difference_in_changes_between_members_as_percent_of_their_mean_size": 42.1}, "RPBE against r²SCAN+rVV10": {"on_each_member's_sign": {"agree": 3, "disagree": 0}, "on_each_pair's_order": {"agree": 2, "disagree": 1}, "mean_difference": -0.807, "mean_absolute_difference_as_percent_of_the_mean_size": 34.8, "mean_absolute_difference_in_changes_between_members_as_percent_of_their_mean_size": 105.3}, "ωB97M-V on a cluster against r²SCAN+rVV10": {"on_each_member's_sign": {"agree": 2, "disagree": 0}, "on_each_pair's_order": {"agree": 1, "disagree": 0}, "mean_difference": 0.07, "mean_absolute_difference_as_percent_of_the_mean_size": 3.0, "mean_absolute_difference_in_changes_between_members_as_percent_of_their_mean_size": 14.3}}}, {"quantity": "the reaction energy, in eV", "methods_and_checks": [{"for": ["Cl", "H"], "about": "Plane-wave PAW DFT on slabs in the DFT code, with no zero-point terms. A learned potential proposed the structures, r²SCAN+rVV10 converged them, and any other method is a single point on those. This sort of step missed our check against measurements. Against 6 measured barriers to the desorption of H₂ from Si, Ge and diamond, and of HCl and HBr from Ge, with zero-point terms added and the lowest of our mechanisms for each, r²SCAN+rVV10 was off by 0.33 eV on average (15% of their mean size), and too high in 4. On the same structures the error was 0.34 eV (15%) in HSE06-D3(BJ), 0.43 eV (19%) in rev-vdW-DF2, 0.49 eV (21%) in RPBE. Of 8 differences over 0.3 eV between those cases, r²SCAN+rVV10 had the right sign in 8, and was off by 0.63 eV (39%) on average. Most of the references rest on desorption peaks with an assumed prefactor, and are uncertain by about 15%. The largest misses, on diamond, are each for one mechanism. RPBE has no dispersion term, so can put a state that dispersion binds, as it does a large adsorbed molecule, far too high. The methods' agreement is therefore also counted without it. A value “on a cluster” is a hybrid's on the slab, corrected to the named method on a cluster that is cut from it, and so isn't independent of that hybrid's."}, {"for": ["none"], "about": "Plane-wave PAW DFT on slabs in the DFT code, with no zero-point terms. A learned potential proposed the structures, r²SCAN+rVV10 converged them, and any other method is a single point on those. This sort of step missed our check against measurements. Against 6 measured barriers to the desorption of H₂ from Si, Ge and diamond, and of HCl and HBr from Ge, with zero-point terms added and the lowest of our mechanisms for each, r²SCAN+rVV10 was off by 0.33 eV on average (15% of their mean size), and too high in 4. On the same structures the error was 0.34 eV (15%) in HSE06-D3(BJ), 0.43 eV (19%) in rev-vdW-DF2, 0.49 eV (21%) in RPBE. Of 8 differences over 0.3 eV between those cases, r²SCAN+rVV10 had the right sign in 8, and was off by 0.63 eV (39%) on average. Most of the references rest on desorption peaks with an assumed prefactor, and are uncertain by about 15%. The largest misses, on diamond, are each for one mechanism. RPBE has no dispersion term, so can put a state that dispersion binds, as it does a large adsorbed molecule, far too high. The methods' agreement is therefore also counted without it."}], "members": [{"member": "Cl", "note": "Its own record lists a doubt.", "r²SCAN+rVV10": 2.29, "HSE06-D3(BJ)": 2.36, "rev-vdW-DF2": 1.83, "RPBE": 1.36, "ωB97M-V on a cluster": 2.35}, {"member": "H", "r²SCAN+rVV10": 2.43, "HSE06-D3(BJ)": 2.51, "rev-vdW-DF2": 2.02, "RPBE": 1.67, "ωB97M-V on a cluster": 2.51}, {"member": "none", "note": "Its own record lists a doubt.", "r²SCAN+rVV10": 2.24, "HSE06-D3(BJ)": 2.28, "rev-vdW-DF2": 1.86, "RPBE": 1.51}], "agreement": {"margin": 0.03, "all methods but RPBE and ωB97M-V on a cluster": {"on_each_member's_sign": {"agree": 3, "disagree": 0}, "on_each_pair's_order": {"agree": 2, "disagree": 0, "too_close_to_tell": 1}}, "all methods": {"on_each_member's_sign": {"agree": 3, "disagree": 0}, "on_each_pair's_order": {"agree": 2, "disagree": 1}}, "HSE06-D3(BJ) against r²SCAN+rVV10": {"on_each_member's_sign": {"agree": 3, "disagree": 0}, "on_each_pair's_order": {"agree": 3, "disagree": 0}, "mean_difference": 0.0633, "mean_absolute_difference_as_percent_of_the_mean_size": 2.7, "mean_absolute_difference_in_changes_between_members_as_percent_of_their_mean_size": 21.1}, "rev-vdW-DF2 against r²SCAN+rVV10": {"on_each_member's_sign": {"agree": 3, "disagree": 0}, "on_each_pair's_order": {"agree": 2, "disagree": 0, "too_close_to_tell": 1}, "mean_difference": -0.417, "mean_absolute_difference_as_percent_of_the_mean_size": 18.0, "mean_absolute_difference_in_changes_between_members_as_percent_of_their_mean_size": 42.1}, "RPBE against r²SCAN+rVV10": {"on_each_member's_sign": {"agree": 3, "disagree": 0}, "on_each_pair's_order": {"agree": 2, "disagree": 1}, "mean_difference": -0.807, "mean_absolute_difference_as_percent_of_the_mean_size": 34.8, "mean_absolute_difference_in_changes_between_members_as_percent_of_their_mean_size": 105.3}, "ωB97M-V on a cluster against r²SCAN+rVV10": {"on_each_member's_sign": {"agree": 2, "disagree": 0}, "on_each_pair's_order": {"agree": 1, "disagree": 0}, "mean_difference": 0.07, "mean_absolute_difference_as_percent_of_the_mean_size": 3.0, "mean_absolute_difference_in_changes_between_members_as_percent_of_their_mean_size": 14.3}}}]}